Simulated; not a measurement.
{"formula": "C8H8Cl2O6", "space_group": "P2_1/c", "property": "spin–orbit splittings at the band edges", "method": {"name": "r²SCAN with spin–orbit coupling", "program": "dft", "known_error": "In our tests on 11 semiconductors with no atom heavier than tellurium, r²SCAN's split-off energies were typically 5% under the measured ones (in Carrier and Wei, arXiv:cond-mat/0403409), while its gaps are usually too narrow, and its spin splittings have had only one test against measurement (Sakano et al., arXiv:1205.3005)."}, "notes": ["The bands, and so the gap, were made self-consistent with spin–orbit coupling, with no atom moved.", "The crystal has an inversion, which with time reversal keeps every level twofold, so no band's spins are split.", "Coordinates of k are in the reciprocal axes of the conventional cell.", "The remaining notes are on the crystal's structure and ground state.", "In a crystal of molecules, the gap in r²SCAN+rVV10 was typically 35 to 45% narrower than by G₀W₀ in our tests."], "values": {"r²SCAN_gap_without_the_coupling_eV": 3.06, "r²SCAN_gap_with_the_coupling_eV": 3.06, "valence_top_at": "zone-boundary point k = (0.5, 0, 0)", "conduction_bottom_at": "zone-boundary point k = (0.5, 0, 0)", "valence_spin_splitting_meV": 0, "valence_spin_splitting_coefficient_α_eV_Å": 0, "conduction_spin_splitting_meV": 0, "conduction_spin_splitting_coefficient_α_eV_Å": 0}, "structure": {"cell": {"a": 10.479, "b": 7.113, "c": 6.621, "beta": 92.67}, "sites": [["C", "4e", 0.0421, 0.1814, 0.4722], ["C", "4e", 0.0855, 0.6491, 0.994], ["C", "4e", 0.1297, 0.0342, 0.4658], ["C", "4e", 0.2659, 0.0814, 0.435], ["H", "4e", 0.0754, 0.1762, 0.9527], ["H", "4e", 0.3787, 0.2318, 0.8289], ["H", "4e", 0.4255, 0.7186, 0.145], ["H", "4e", 0.4585, 0.6216, 0.8016], ["O", "4e", 0.2813, 0.2395, 0.3391], ["O", "4e", 0.3552, 0.5184, 0.9965], ["O", "4e", 0.4864, 0.6822, 0.6796], ["Cl", "4e", 0.1837, 0.6561, 0.4819]], "relaxed_in": "r²SCAN+rVV10", "starting_structure": "a measured one from the Crystallography Open Database"}, "ground_state": {"method": "r²SCAN+rVV10", "program": "dft", "energy_above_hull_meV_per_atom": 159, "magnetic_order": "none"}, "notes_on_the_results": {"notes": ["Without the coupling, neither edge is a threefold level that lies clear of the other bands, so no split-off energy is given.", "The remaining notes are on the crystal's structure and ground state.", "Its volume ends 7% smaller than in the measured structure from which it began. The calculation leaves out thermal and zero-point expansion."]}, "run_times": {"this_property": ["r²SCAN single point, 2 runs (48 atoms): 5 s (24 k-points) and 12 s (90 k-points) on 16 vCPUs (AMD EPYC).", "r²SCAN single point with band energies, 2 runs (48 atoms, 24 k-points): 8 s (bands at 17 k-points) and 16 s (bands at 73 k-points) on 16 vCPUs (AMD EPYC).", "r²SCAN+SOC single point with band energies (48 atoms, 24 k-points, with a search for the band edges over many further k-points): 23 s on 16 vCPUs (AMD EPYC).", "Together these used 17 vCPU-minutes."]}}